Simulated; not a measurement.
{"formula": "MgCd4O5", "space_group": "I-4", "property": "band gap's change with temperature", "method": {"name": "the non-adiabatic theory of Allen, Heine and Cardona, with r²SCAN's electrons and harmonic phonons from displaced atoms in a supercell", "program": "VASP 6.6.1, with our DFT code for the Born charges, the electronic permittivity and the expansion's effect on the gap; UPET 0.3.1 for the learned potentials; phonopy 4.13.0 to test the phonons; and our own scripts for the force constants, the longest polar waves, Fröhlich's estimate and the expansion", "known_error": "In our tests on tetrahedral group IV, III–V and II–VI semiconductors, 12 slopes near 300 K were typically 12% off measurement, mostly too gentle, and 15 zero-point shifts 40% off (most against the values in Miglio et al., arXiv:2011.12765), mostly too large in size, but other crystals may err far more: in LiH the method missed nearly all of the gap's measured fall from 0 to 300 K."}, "notes": ["Each shift, and each change of the cell, is from the static crystal, whose atoms are at rest. A band edge's shift is positive upward in energy. The edges' wave vectors are the ground state's, and a real or warm crystal may order its valleys otherwise. Excitons, spin–orbit coupling and the phonons' anharmonicity are left out.", "The thermal expansion is by the quasi-harmonic approximation to first order, in the learned potential PET-OMAD, on a structure that the potential relaxed and DFT didn't. Its strains are put on the cell that is given, and DFT gives their effect on the gap.", "Such potentials' expansions are typically 10 to 20% off measurement, and sometimes far more, and they often err on which axis expands more.", "The phonons were calculated in one supercell, of 80 atoms and with one wave vector for its electrons, and interpolated to a mesh of 16×16×16, with a correction for longer polar waves.", "A broadening of the levels by 20 meV leaves the polar phonons' part of the slope unsure by about 20%, and usually too steep.", "The interpolation has the atoms' dipoles but not their quadrupoles, which overstates the piezoelectric coupling to sound, and can steepen the gap's fall by a few hundredths of a meV/K.", "Fröhlich's binding, αħω, is what the field of the polar phonons alone would give a carrier at its band edge, and is only for comparison. Its mass is the square of the mean of √m over directions and over the edge's bands, a polar phonon's energy from the edge.", "The remaining notes are on the crystal's structure and ground state.", "Another structure of this formula, one from Alexandria in space group I4/m, lies 56 meV per atom below the crystal.", "The gap of an oxide of Zn, Cd, In or tetravalent Sn in r²SCAN is often half the real one."], "caution": "Some of these results are doubtful; see the notes after them.", "structure": {"cell": {"a": 7.83, "c": 4.981}, "sites": [["Mg", "2a", 0, 0, 0], ["Cd", "8g", 0.1029, 0.2948, 0.5019], ["O", "2c", 0, 0.5, 0.25], ["O", "8g", 0.0898, 0.8146, 0.7725]], "relaxed_in": "r²SCAN", "starting_structure": "a calculated one, made by putting other elements into a structure from the Materials Project or the Crystallography Open Database and relaxing it with the learned potential PET-OMat"}, "values": {"slope_at_300_K_meV_per_K": null, "zero_point_shift_meV": null, "shift_at_300_K_meV": null, "change_from_0_to_300_K_meV": null, "band_gap_at_300_K_in_r²SCAN_eV": null, "by_vibrations_at_a_fixed_lattice": {"slope_at_300_K_meV_per_K": -0.37, "zero_point_shift_meV": -164, "shift_at_300_K_meV": -235}, "valence_edge_at_a_fixed_lattice": {"at": "Γ", "slope_at_300_K_meV_per_K": 0.28, "zero_point_shift_meV": 119, "shift_at_300_K_meV": 174}, "conduction_edge_at_a_fixed_lattice": {"at": "Γ", "slope_at_300_K_meV_per_K": -0.09, "zero_point_shift_meV": -45, "shift_at_300_K_meV": -61}, "frohlich_coupling": {"hole": 2.1, "electron": 0.56}, "frohlich_binding_meV": {"hole": 119, "electron": 32}, "frohlich_mass_m_e": {"hole": 2.2, "electron": 0.16}, "mean_electronic_permittivity": 5.2, "mean_static_permittivity": 10.0, "mean_polar_phonon_meV": 57, "mean_phonon_meV": 35, "rms_displacement_along_one_axis_pm": {"O": {"0 K": 5.8, "300 K": 10.5}, "Mg": {"0 K": 5.1, "300 K": 9.4}, "Cd": {"0 K": 4.2, "300 K": 11.0}}}, "ground_state": {"method": "r²SCAN", "program": "our DFT code", "energy_above_hull_meV_per_atom": 102, "band_gap_eV": 0.68, "magnetic_order": "none"}, "notes_on_the_results": {"notes": ["The expansion changes the volume by +0.68% at 0 K and +0.66% at 300 K, by which temperature it has changed a by +0.10% and c by +0.46%.", "That would move the gap by −5 meV at 0 K and −7 meV at 300 K, with a slope of −0.013 meV/K.", "A check by a second learned potential gave no usable result.", "With that expansion the gap's shifts at 0 and 300 K would be −169 and −241 meV, with a slope of −0.385 meV/K. Those totals are too unsure to be among the values, and the shifts at a fixed lattice aren't those of a real crystal.", "Halving that mesh moves the shifts at 0 and 300 K by 16 and 2 meV, and the slope by 0.07 meV/K.", "In VASP's runs for the vibrations, the gap between the wave vectors of the ground state's edges is 0.67 eV before any shift."]}, "run_times": {"this_property": ["Our DFT code, r²SCAN single point, 5 runs (10 atoms, 256 k-points): 14 to 15 s each on 4 vCPUs (AMD EPYC), summing to 73 s.", "Our DFT code, r²SCAN DFPT permittivity and Born charges with their ground state (10 atoms, 256 k-points, 12×12×12 k-mesh for the density and further k-points of its own for the field's response): 3.8 min on 16 vCPUs (AMD EPYC).", "The learned potential PET-OMAD, relaxation, and quasi-harmonic phonons in supercells (10-atom unit cell): 49 s on 4 vCPUs (AMD EPYC).", "Our DFT code, r²SCAN single point with band energies, 4 runs (10 atoms, 160 k-points, bands at 37 k-points): 15 to 16 s each on 4 vCPUs (AMD EPYC), summing to 62 s.", "The learned potential PET-MAD, relaxation, and quasi-harmonic phonons in supercells (10-atom unit cell): 61 s on 4 vCPUs (AMD EPYC)."]}}